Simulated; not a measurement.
{"formula": "LaY2Co2", "space_group": "C2/c", "property": "magnetic ordering temperature, exchange couplings and magnons", "method": {"name": "r²SCAN linear response, with a classical Monte Carlo", "program": "The DFT code and UppASD 6.0.2"}, "notes": ["The spins are turned slightly, with all the electrons free to relax, and the energy is mapped on E = −Σ J e·e over pairs of unit vectors, so a positive J favours parallel spins.", "The response is on a k-mesh of 486 points, with 112 empty bands and a smearing of 0.1 eV.", "The model leaves out anisotropy, which can hold a collinear order against a small gain.", "The Curie–Weiss temperature is much rougher than an ordering temperature, and can have the wrong sign where couplings compete.", "A coupling's neighbours are the number of such pairs that an atom of its first site has, on average.", "The remaining notes are on the crystal's structure and ground state.", "r²SCAN puts the magnetic metals Cr, Fe and Co too low in energy beside many of their compounds, so one that has been made can seem unstable, most of all where that element is among its competing phases.", "r²SCAN can give a metal moments that are too large, or that the real one lacks, and can choose the wrong order."], "caution": "Some of these results are doubtful; see the notes after them.", "values": {"neel_temperature_K": null, "mean_field_temperature_K": null, "curie_weiss_temperature_K": 333, "model_keeps_the_order": false, "magnon_bandwidth_meV": null, "mean_spins_within_spheres_μB": {"Co": 1.13}, "chief_couplings": [{"pair": "Co–Co", "distance_Å": 2.22, "neighbours": 1, "spins": "parallel", "J_meV": 98.7}, {"pair": "Co–Co", "distance_Å": 4.05, "neighbours": 2, "spins": "opposed", "J_meV": -2.0}, {"pair": "Co–Co", "distance_Å": 4.16, "neighbours": 0.5, "spins": "parallel", "J_meV": -0.08}, {"pair": "Co–Co", "distance_Å": 4.16, "neighbours": 0.5, "spins": "parallel", "J_meV": -0.05}, {"pair": "Co–Co", "distance_Å": 4.6, "neighbours": 2, "spins": "opposed", "J_meV": -4.5}, {"pair": "Co–Co", "distance_Å": 4.97, "neighbours": 1, "spins": "opposed", "J_meV": -2.8}, {"pair": "Co–Co", "distance_Å": 5.46, "neighbours": 2, "spins": "opposed", "J_meV": -1.5}, {"pair": "Co–Co", "distance_Å": 5.55, "neighbours": 1, "spins": "opposed", "J_meV": -4.0}, {"pair": "Co–Co", "distance_Å": 5.55, "neighbours": 2, "spins": "opposed", "J_meV": 1.8}]}, "structure": {"cell": {"a": 11.236, "b": 5.883, "c": 7.33, "beta": 100.43}, "sites": [["La", "4e", 0, 0.0864, 0.25], ["Y", "8f", 0.1625, 0.3889, 0.6529], ["Co", "8f", 0.1706, 0.1461, 0.0184]], "relaxed_in": "r²SCAN", "starting_structure": "a calculated one from the Alexandria database"}, "ground_state": {"method": "r²SCAN", "program": "dft", "energy_above_hull_meV_per_atom": 113, "magnetic_order": "antiferromagnetic"}, "notes_on_the_results": {"notes": ["In this calculation it is a metal.", "All of one atom's couplings add up to: Co +113 meV. In such a sum each counts as positive where it favours this order. The model fades them out between 7 and 14 Å, and each sum is of the faded ones, though the chief couplings are given whole. In the model, parallel spins lie 14 meV per spin above this order, with the structure held.", "Cooled in UppASD, the model ends in a spiral or canted state, 0.88 meV per spin below this order. That gain is 1.5% of the cooled state's energy. In that state the Co–Co pairs at 4.60 Å that are opposed in this order have a mean cosine of −0.62, and the Co–Co pairs at 7.70 Å that are opposed in this order have a mean cosine of +0.20.", "In a classical Monte Carlo (UppASD) the cooled state orders at 67 K, against 444 K in mean field. Since that state isn't the collinear order that was calculated, neither of its temperatures is given as a value. Moments this small change their size as they turn, which the model leaves out, so the temperatures may be wrong by a factor of two or more."]}, "run_times": {"this_property": ["r²SCAN single point (10 atoms, 72 k-points, spin-polarised, light settings): 10 s on 16 vCPUs (AMD EPYC).", "r²SCAN single point with exchange couplings (10 atoms, 486 k-points, spin-polarised): 2.3 h on 16 vCPUs (AMD EPYC).", "UppASD, classical Heisenberg Monte Carlo temperature scan with the model's ground state (4 spins and 400 couplings per cell, supercells of some thousands of spins): 38 s on 16 vCPUs (Intel Xeon).", "Together these used 37 vCPU-hours."]}}